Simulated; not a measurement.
{"formula": "KHg2VBr8", "space_group": "P-1", "property": "magnetic ground state among collinear orders", "method": {"name": "r²SCAN+rVV10", "program": "dft", "known_error": "On insulators without a U in our tests, it told rightly whether a magnet has a net moment or is an antiferromagnet in 124 of 135, missed measured ordered moments by 0.4 μB on average, and gave an order to 9 of 22 that really have none. Its competing phases and elements may have used any of our builds. Put on one zero, their energies agreed within 0.13 meV per atom in nine of ten, but about one magnetic run in fifty ended in another state."}, "notes": ["The moments are spins alone, and a site's is that within a sphere whose radius is about 0.4 of its atom's shortest bond.", "The values with spin–orbit coupling rest on a further run, with no atom moved and the spins started along c. All the others leave it out.", "Without a U, the gap in r²SCAN+rVV10 of a compound with moments on an open d shell can be several times too narrow."], "caution": "Some of these results are doubtful; see the notes after them.", "values": {"magnetic_order": "antiferromagnetic", "kind_of_order_is_decided_in_this_method": true, "net_moment_μB_per_formula_unit": 0.0, "site_moments_μB": {"V": [1.79, -1.79]}, "with_spin_orbit": {"sizes_of_spin_moments_μB": {"V": 1.79}}, "without_it_on_the_same_k_points": {"sizes_of_spin_moments_μB": {"V": 1.79}}, "list_of_orders": [{"order": "the ground state's order (spins opposed in all of the V–V pairs at 6.66 Å, none at 6.87 Å and all at 8.83 Å)", "energy_meV_per_magnetic_atom": -4.7}, {"order": "spins opposed in all of the V–V pairs at 6.66 Å, none at 6.87 Å and none at 8.83 Å", "energy_meV_per_magnetic_atom": -4.7}, {"order": "spins opposed in all of the V–V pairs at 6.66 Å, all at 6.87 Å and none at 8.83 Å", "energy_meV_per_magnetic_atom": -4.1}, {"order": "spins opposed in all of the V–V pairs at 6.66 Å, all at 6.87 Å and all at 8.83 Å", "energy_meV_per_magnetic_atom": -4.0}, {"order": "parallel spins", "energy_meV_per_magnetic_atom": 0}]}, "structure": {"cell": {"a": 6.664, "b": 6.867, "c": 8.898, "alpha": 113.29, "beta": 90.31, "gamma": 99.55}, "sites": [["K", "1a", 0, 0, 0], ["Hg", "2i", 0.4933, 0.2344, 0.7812], ["V", "1b", 0, 0, 0.5], ["Br", "2i", 0.0771, 0.719, 0.224], ["Br", "2i", 0.1545, 0.81, 0.6436], ["Br", "2i", 0.3484, 0.2401, 0.5155], ["Br", "2i", 0.4674, 0.275, 0.0777]], "relaxed_in": "r²SCAN+rVV10", "starting_structure": "a calculated one from the Alexandria database"}, "ground_state": {"method": "r²SCAN+rVV10", "program": "dft", "energy_above_hull_meV_per_atom": 37}, "notes_on_the_results": {"notes": ["By their coarse meshes of k-points, the list's energies can be several meV off.", "The crystal's relaxation moved far from the starting structure.", "Spins are opposed in all of the V–V pairs at 6.66 Å and in none at 6.87 Å. The spins form alternating (1 0 −1) layers, 5.3 Å apart. With its spins parallel, the net moment is 2.00 μB per formula unit, which counts the spin outside the spheres too.", "This is the lowest state found from 13 collinear starts. The list's distances and energies, per V, are from rougher runs with fewer k-points, on the structure relaxed from parallel spins. With the full k-points, and relaxed only where that promised a gain, this state lies 4.7 meV per V below parallel spins. Relaxing this order promised next to no gain, so its structure is the one to which the parallel start relaxed. The list leaves out further states, from −0.1 up."]}}